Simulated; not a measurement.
{"formula": "NiRhCu4", "space_group": "P4/mmm", "property": "a calculation that gave no result", "of": {"calculation": "the spins' linear response", "settings": {"transition": "Curie", "functional": "r2SCAN"}}, "method": {"name": "the spins' linear response, for the crystal as relaxed in r²SCAN", "program": "dft"}, "notes": ["The remaining notes are on the crystal's structure and ground state.", "r²SCAN can give a metal moments that are too large, or that the real one lacks, and can choose the wrong order."], "caution": "The crystal's structure or ground state is in some doubt; see the notes after the results.", "structure": {"cell": {"a": 2.58, "c": 10.585}, "sites": [["Ni", "1a", 0, 0, 0], ["Rh", "1d", 0.5, 0.5, 0.5], ["Cu", "2g", 0, 0, 0.3206], ["Cu", "2h", 0.5, 0.5, 0.1568]], "relaxed_in": "r²SCAN", "starting_structure": "a calculated one from the Alexandria database"}, "ground_state": {"method": "r²SCAN", "program": "dft", "energy_above_hull_meV_per_atom": 58, "magnetic_order": "ferromagnetic", "kind_of_order_is_decided_in_this_method": false}, "notes_on_the_results": {"notes": ["The calculation in r²SCAN gave no ordering temperature. The response couldn't be completed, as happens where a moment dies on the finer mesh or the state is unstable, so there are no values.", "The remaining notes are on the crystal's structure and ground state.", "The magnetic order is undecided, since the lowest states are too close to rank with confidence.", "The ground state leaves out spin–orbit coupling, which is strong on Rh, and can change or remove the moments, and with them the order and any gap."]}, "run_times": {"this_calculation": ["r²SCAN single point (6 atoms, 256 k-points, spin-polarised, light settings): 16 s on 4 vCPUs (Intel Xeon).", "r²SCAN single point with exchange couplings, stopped by an error (6 atoms, 1,350 k-points, spin-polarised): 2.9 min on 16 vCPUs (AMD EPYC).", "Together these used 47 vCPU-minutes."]}}